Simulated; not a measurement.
{"formula": "AuPS2", "space_group": "Pm", "property": "effective masses", "method": {"name": "r²SCAN+rVV10 without spin–orbit coupling or phonons, as the bare bands' conductivity masses, averaged over each edge's carriers at 300 K", "program": "The DFT code and BoltzTraP2 26.3.1"}, "notes": ["The layers lie in the ab plane.", "A carrier's mass is the harmonic mean over directions.", "The distance to the next band is the least at one k-point, among the states within 0.1 eV of the edge.", "Spin–orbit coupling on its heavy atoms can change the masses markedly.", "Values are capped at 50 mₑ. A heavier mass is only rough, and the interpolation's noise can make it far too light.", "Coordinates of k are in the reciprocal axes of the conventional cell."], "caution": "Some of these results are doubtful; see the notes after them.", "structure": {"cell": {"a": 5.527, "b": 3.224, "c": 5.314, "beta": 112.23}, "sites": [["Au", "1a", 0, 0, 0], ["P", "1a", 0.3426, 0, 0.866], ["S", "1a", 0.6802, 0, 0.1903], ["S", "1b", 0.3376, 0.5, 0.5914]], "relaxed_in": "r²SCAN+rVV10", "starting_structure": "a calculated one from the Alexandria database"}, "values": {"electron_mass_mₑ": 0.37, "electron_masses_by_direction_mₑ": {"along b": 0.17, "at 3° from the normal to the bc plane": 0.78, "at 3° from c": 1.1}, "electron_mass_within_layers_mₑ": 0.28, "electron_density_of_states_mass_mₑ": 0.8, "effective_density_of_conduction_states_at_300_K_per_cm3": 1.8e+19, "conduction_bottom_at": "near k = (0.2, 0, −0.43)", "distance_to_the_next_conduction_band_eV": 1.6, "hole_mass_mₑ": 0.88, "hole_masses_by_direction_mₑ": {"along b": 0.34, "along a": 2.2, "normal to the ab plane": "over 50"}, "hole_mass_within_layers_mₑ": 0.59, "hole_density_of_states_mass_mₑ": 3.4, "effective_density_of_valence_states_at_300_K_per_cm3": 1.6e+20, "valence_top_at": "near k = (0.46, 0, −0.24)", "distance_to_the_next_valence_band_eV": 1.2}, "ground_state": {"method": "r²SCAN+rVV10", "program": "dft", "energy_above_hull_meV_per_atom": 23, "magnetic_order": "none"}, "notes_on_the_results": {"notes": ["Holes, whose edge lies at a point near k = (0.46, 0, −0.24): 0.34 mₑ along b, 2.16 along a and 51 normal to the ab plane, with a harmonic mean of 0.88. Within the layers the mass runs from 0.34 mₑ along b to 2.16 along a, with a harmonic mean of 0.59. Their density-of-states mass, with all bands and valleys, is 3.44 mₑ. At the edge's own wavevector, the next band lies 1.32 eV lower. Among the states within 0.1 eV of the edge, that vertical distance falls to about 1.20 eV.", "The gap of these bands, 0.82 eV, is well under HSE06's with spin–orbit coupling, 1.40, so a light band's mass is probably too light.", "The remaining notes are on the crystal's structure and ground state.", "At its size, the gap in r²SCAN+rVV10 is typically 20 to 40% too narrow, by our tests, and can be under half the real one."], "on_the_method": {"known_error": "These bands' gap is far from HSE06's, which our tests don't cover, and a light band's mass can then be off by a factor of two or more."}}, "run_times": {"this_property": ["r²SCAN+rVV10 single point with band energies, 6 runs (4 atoms, 240 k-points): from 11 s (bands at 2 k-points) to 26 s (bands at 320 k-points) on 4 vCPUs (AMD EPYC), summing to 1.7 min.", "BoltzTraP2, band interpolation and Boltzmann transport (4 atoms, 2 bands, 660 irreducible k-points): 11 s on 4 vCPUs (AMD EPYC).", "Together these used 7.7 vCPU-minutes."]}}